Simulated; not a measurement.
{"guest": "N", "face": "NiAl(110)", "about": "N on the face and between the atoms under it. That bears on whether it gathers at the face of a growing film of NiAl, or is buried in it. The face was cut from the crystal with a = 2.88 Å, with Al and Ni outermost.", "coverage": "7 N atoms in the cell, or 10.0 on each nm². One goes under the face while the others stay on their sites.", "method": "Plane-wave PAW DFT in VASP 6.6.1, with its usual datasets at 450 eV. rev-vdW-DF2 made the structures, from the proposals of the learned potential PET-MAD. RPBE, BEEF-vdW and r²SCAN+rVV10 are single points on those, with all lengths scaled to each one's own lattice. The face is an ideal one, in a small cell with no other defect, and energies are electronic unless they say otherwise. The slab is Al36Ni36, 10.3 Å thick with its lowest 24 atoms held, in a cell of 0.70 nm² by 23.7 Å. Its k-mesh is 3×3 for structures and 4×4 shifted for energies, which are extrapolated from a Gaussian smearing of 0.2 eV, and have a dipole correction. The slab's runs have no spin, and each state was tested for a magnet from one start in rev-vdW-DF2. Against rev-vdW-DF2's, lengths are +1.3% in RPBE, +0.7% in BEEF-vdW, -0.7% in r²SCAN+rVV10. A depth is measured from the surface that a ball of radius 4 Å traces as it rolls over the film's nuclei. An atom is on the face where that is negative, shallow down to 2.15 Å, and deep from there to 4.3 Å.", "search": "PET-MAD relaxed 64 layers on the lone atom's sites, and DFT 3 of them. The layer is the lowest whose atoms all stay apart and on the face. It was then lowered by 1 move of a single atom to a better site on the face. The atom that goes under is PET-MAD's most weakly bound, among those whose removal moves no other by over 0.9 Å, if there are any. PET-MAD relaxed 480 starts of that atom, on the face and under it, and found 77 minima that leave the other atoms on their sites. DFT relaxed the lowest few of each zone, and also started in up to three shallow holes where PET-MAD has no minimum. A zone's state is the lowest that ended there. Any structure in which whole planes of the film had slid was set aside, even if lower, since these values are for the unfaulted film. PET-MAD then tried 96 bands between near minima, and 48 pushes of the atom. A top is the highest saddle that DFT converged on the lowest route that was found between two states, and was followed down on both sides. A route may begin at any site on the face whose depth is less than −0.8 Å, since moves along the face are taken to be easier. A lower state or route may exist, and a hop this near the face needn't have the bulk's barrier. Last, as a test, each buried state with a film atom over 0.6 Å off its clean site was shaken at random, by about 0.08 Å an atom, and relaxed again. One such shake can miss an unstable state.", "known_errors": ["Our check against measurements, mostly quoted ones, had only lone atoms in pure metals, with no halogen and only two on a lattice site. It added the interstitials' zero-point energies. For the deepest H's energy against the enthalpy of solution in the bulk, in 14 cases (H), rev-vdW-DF2 was off by a mean 0.11 eV (24% of their mean size), and by 21% in the changes between them, which met our mark. The first figure is 42% in RPBE, 52% in BEEF-vdW and 23% in r²SCAN+rVV10. For the face's state against the deepest, beside the enthalpy of segregation, in 15 cases (C, S, Si and H), rev-vdW-DF2 was off by a mean 0.29 eV (23% of their mean size), and by 56% in the changes between them, which missed our mark. The first figure is 25% in RPBE, 25% in BEEF-vdW and 30% in r²SCAN+rVV10. Those on a lattice site were off by 0.70 eV (50%) and 0.75 eV (79%), against measurements that we had marked beforehand as weak.", "For the barriers against measured ones, most of which are of diffusion in the bulk and were set beside the inner hop's, in 15 cases (C, H, N and O), rev-vdW-DF2 was off by a mean 0.24 eV (18% of their mean size), and by 34% in the changes between them, which missed our mark. The first figure is 17% in RPBE, 19% in BEEF-vdW and 19% in r²SCAN+rVV10.", "In random samples, the differences between a case's states and tops moved by a mean 0.01 eV (1% of their mean size) and at most 0.10 eV, in 174 cases, with two more k-points each way in rev-vdW-DF2. Lone atoms' formation energies then moved by a mean 0.01 eV (1% of their mean size) and at most 0.14 eV, in 171 cases. The Bader charges' grid wasn't tested.", "Our DFT code, a second code with its own datasets, differed on the energies between states and tops by a mean 0.02 eV (1% of their mean size) and at most 0.14 eV, in 122 cases, and in r²SCAN+rVV10 by a mean 0.02 eV (1% of their mean size) and at most 0.15 eV, in 122 cases. It didn't repeat the formation energies.", "On lattice sites, a larger slab moved those differences in rev-vdW-DF2 by a mean 0.11 eV (13% of their mean size) and at most 0.53 eV, in 18 cases, and the formation energies by a mean 0.09 eV (5% of their mean size) and at most 0.59 eV, in 20 cases.", "Between the atoms, a larger slab moved those differences in rev-vdW-DF2 by a mean 0.08 eV (4% of their mean size) and at most 0.37 eV, in 9 cases, and the formation energies by a mean 0.05 eV (4% of their mean size) and at most 0.20 eV, in 9 cases.", "With three times the starts, on the same potential, 1 of 119 states and 1 of 15 tops were new or over 0.05 eV lower."], "states": {"on the face": {"mean_formation_energy_eV": {"from": "NH3 less 3/2 H2, in the gas", "rev-vdW-DF2": 0.85, "RPBE": 1.31, "BEEF-vdW": 1.02, "r²SCAN+rVV10": 0.94, "range": "0.46 eV, 45% of their mean size", "signs": "agree"}, "in_rev-vdW-DF2": {"depth_Å": -0.65, "height_over_the_clean_face's_outermost_atoms_Å": 1.01, "nearest_neighbours_Å": {"Al": [1.8, 1.81], "Ni": [2.02, 2.08]}, "nearest_other_guest_Å": 2.84, "bader_charge_e": -1.73, "largest_move_of_a_film_atom_Å": 2.2, "strain_energy_of_the_film_without_its_guests_on_the_structures_mesh_eV": 6.3, "wavenumbers_cm-1": "289 354 859"}}, "shallow": {"in_rev-vdW-DF2": {"depth_Å": 1.72, "height_over_the_clean_face's_outermost_atoms_Å": -1.47, "nearest_neighbours_Å": {"Ni": [1.89, 1.94], "Al": [1.94, 1.96, 2.0]}, "nearest_other_guest_Å": 2.86, "bader_charge_e": -1.92, "largest_move_of_a_film_atom_Å": 1.92, "strain_energy_of_the_film_without_its_guests_on_the_structures_mesh_eV": 6.77, "wavenumbers_cm-1": "431 533 585"}}, "deep": {"in_rev-vdW-DF2": {"depth_Å": 2.57, "height_over_the_clean_face's_outermost_atoms_Å": -2.15, "nearest_neighbours_Å": {"Ni": [1.86, 1.87], "Al": [1.9, 1.94, 1.97]}, "nearest_other_guest_Å": 3.5, "bader_charge_e": -1.96, "largest_move_of_a_film_atom_Å": 1.94, "strain_energy_of_the_film_without_its_guests_on_the_structures_mesh_eV": 6.95, "wavenumbers_cm-1": "365 564 662", "it_and_its_neighbours_Å": "N 0.00 0.00 -2.15; Ni -0.64 1.74 -2.00; Ni 0.58 -1.77 -1.97; Al 1.80 0.61 -2.09; Al -1.84 -0.61 -2.04; Al 0.00 -0.03 -4.12; N -0.60 -1.11 1.12; N -0.86 -3.85 0.04; N 2.08 0.64 0.70; N -3.20 1.54 0.07; N 1.87 -3.55 1.11; N -0.92 1.72 1.38"}}}, "barriers": {"rates": "By transition-state theory for one atom, at kT/h over the highest in free energy of the top and the two states, with no tunnelling or count of equivalent paths. Only that atom vibrates, harmonically and as in rev-vdW-DF2, with modes under 50 cm⁻¹ raised to that. At a top it has the two modes across its own motion.", "°C": [200, 300, 400], "from the face to the shallow state": {"route": "PET-MAD's route has 11 saddles, of which DFT tried the highest 3. DFT tried the tops of 2 routes.", "inward": {"rev-vdW-DF2_zero_point_change_to_the_top_eV": -0.02, "rev-vdW-DF2_prefactor_at_300_°C_per_s": "5.6e+12"}, "outward": {"no_single_barrier_or_rate": "On PET-MAD the route passes a minimum 0.5 eV under this state, at a depth of -0.5 Å, from which it has to climb 2.0 eV. If it is that deep, it would hold the atom, and the top's height wouldn't give the time that this way takes.", "top_over_this_state_eV": {"rev-vdW-DF2": 0.95, "RPBE": 0.94, "BEEF-vdW": 0.86, "r²SCAN+rVV10": 1.0, "range": "0.14 eV, 15% of their mean size"}}, "top_in_rev-vdW-DF2": {"depth_Å": 1.17, "height_over_the_clean_face's_outermost_atoms_Å": -0.96, "nearest_neighbours_Å": {"Ni": [1.85, 1.96], "Al": [1.88, 1.93]}, "nearest_other_guest_Å": 2.66, "bader_charge_e": -1.72, "largest_move_of_a_film_atom_Å": 2.11, "strain_energy_of_the_film_without_its_guests_on_the_structures_mesh_eV": 7.27, "wavenumbers_cm-1": "508 646"}, "minima_on_its_two_sides_in_rev-vdW-DF2": {"outer": {"is": "shallow", "depth_Å": 1.19, "eV_against_the_top_on_the_structures_mesh": -0.03}, "inner": {"is": "shallow", "depth_Å": 1.73, "eV_against_the_top_on_the_structures_mesh": -0.94}}}, "from the shallow state to the deep state": {"route": "PET-MAD's route has 1 saddle.", "inward": {"barrier_eV": {"rev-vdW-DF2": 0.38, "RPBE": 0.32, "BEEF-vdW": 0.36, "r²SCAN+rVV10": 0.4, "range": "0.08 eV, 22% of their mean size"}, "rev-vdW-DF2_zero_point_change_to_the_top_eV": -0.02, "rev-vdW-DF2_prefactor_at_300_°C_per_s": "7.3e+12", "log10_rate_constant_per_s": {"rev-vdW-DF2": [9.0, 9.7, 10.2], "RPBE": [9.6, 10.2, 10.6], "BEEF-vdW": [9.2, 9.9, 10.4], "r²SCAN+rVV10": [8.8, 9.6, 10.1], "range": [0.8, 0.6, 0.5]}}, "outward": {"barrier_eV": {"rev-vdW-DF2": 0.06, "RPBE": 0.06, "BEEF-vdW": 0.09, "r²SCAN+rVV10": 0.05, "range": "0.04 eV, of values near zero"}, "rev-vdW-DF2_zero_point_change_to_the_top_eV": -0.02, "rev-vdW-DF2_prefactor_at_300_°C_per_s": "7.2e+12", "log10_rate_constant_per_s": {"rev-vdW-DF2": [12.5, 12.6, 12.6], "RPBE": [12.4, 12.5, 12.6], "BEEF-vdW": [12.1, 12.3, 12.4], "r²SCAN+rVV10": [12.6, 12.6, 12.7], "range": [0.5, 0.3, 0.3]}}, "top_in_rev-vdW-DF2": {"depth_Å": 2.29, "height_over_the_clean_face's_outermost_atoms_Å": -1.93, "nearest_neighbours_Å": {"Ni": [1.85, 1.88], "Al": [1.91, 1.95, 2.12]}, "nearest_other_guest_Å": 3.28, "bader_charge_e": -1.96, "largest_move_of_a_film_atom_Å": 1.89, "strain_energy_of_the_film_without_its_guests_on_the_structures_mesh_eV": 6.77, "wavenumbers_cm-1": "548 677"}, "minima_on_its_two_sides_in_rev-vdW-DF2": {"outer": {"is": "shallow", "depth_Å": 1.73, "eV_against_the_top_on_the_structures_mesh": -0.38}, "inner": {"is": "deep", "depth_Å": 2.57, "eV_against_the_top_on_the_structures_mesh": -0.07}}}}, "doubts": ["Some of these results are doubtful; see the notes after them."], "notes_on_the_results": {"doubts": ["The layer has rebuilt the face, with one of the film's atoms 2.2 Å off its clean site. The film's sites are counted from that form, and other such forms may be lower.", "The state on the face isn't the lowest that was found. A structure with one of the film's atoms moved by over 1.5 Å lies 1.85 eV lower, in rev-vdW-DF2 on the structures' mesh, and such structures weren't sought for themselves."]}, "run_times": ["rev-vdW-DF2 single points on a crystal at several volumes in VASP (2 atoms): 381 s on 16 vCPUs (AMD EPYC).", "RPBE single points on a crystal at several volumes in VASP (2 atoms): 28 s on 16 vCPUs (AMD EPYC).", "BEEF-vdW single points on a crystal at several volumes in VASP (2 atoms): 385 s on 16 vCPUs (AMD EPYC).", "r²SCAN+rVV10 single points on a crystal at several volumes in VASP (2 atoms): 86 s on 16 vCPUs (AMD EPYC).", "a search with the learned potential PET-MAD, 11 runs (72 to 79 atoms): 23 to 5,583 s each on 16 vCPUs (AMD EPYC, Intel Xeon).", "rev-vdW-DF2 relaxation of a slab in VASP, with the learned potential PET-MAD choosing the steps, 23 runs (72 to 79 atoms): 532 to 4,424 s each on 16 vCPUs (AMD EPYC, Intel Xeon).", "rev-vdW-DF2 single point on a slab in VASP, with Bader's charges by critic2, 10 runs (72 to 79 atoms): 453 to 1,054 s each on 16 vCPUs (AMD EPYC, Intel Xeon).", "RPBE, BEEF-vdW and r²SCAN+rVV10 single points on a slab in VASP, 6 runs (72 to 79 atoms): 2,386 to 4,741 s each on 16 vCPUs (AMD EPYC, Intel Xeon).", "rev-vdW-DF2 test for spin in VASP (72 atoms): 1,270 s on 16 vCPUs (AMD EPYC).", "rev-vdW-DF2 test for spin, force constants of a guest, and single point without it in VASP, 6 runs (79 atoms): 2,272 to 4,425 s each on 16 vCPUs (AMD EPYC).", "rev-vdW-DF2 search for a saddle in VASP, with the learned potential PET-MAD choosing the steps, 5 runs (79 atoms): 1,446 to 3,178 s each on 16 vCPUs (AMD EPYC, Intel Xeon).", "rev-vdW-DF2 relaxations from a saddle's two sides in VASP, with the learned potential PET-MAD choosing the steps, 2 runs (79 atoms): 2,594 to 2,934 s each on 16 vCPUs (AMD EPYC).", "rev-vdW-DF2 band between two minima in VASP, with the learned potential PET-MAD choosing the steps (79 atoms): 15,881 s on 32 vCPUs (AMD EPYC).", "rev-vdW-DF2 relaxation of a molecule, and its single points in four functionals, in VASP, 2 runs (2 to 4 atoms): 132 to 197 s each on 16 vCPUs (AMD EPYC, Intel Xeon)."]}